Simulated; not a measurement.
{"formula": "SrRuIrO6", "space_group": "P312", "property": "piezoelectric response", "method": {"name": "r²SCAN, from the Berry phases and stresses of strained cells, the Born charges and the vibrations at Γ, at 0 K, with those charges from Berry phases, and with the electronic permittivity in HSE06, in its magnetic order", "program": "dft", "known_error": "In our tests of r²SCAN on three crystals like wurtzite, d₃₃ was 2 to 20% from the measured one, and a soft crystal's coefficients, or those whose electrons' and atoms' parts largely cancel, can be much further off; none of those tests was on a magnet."}, "notes": ["Perturbation theory here doesn't take r²SCAN with spin, so the electronic permittivity, on which k² and g rest in part, is HSE06's. In our tests HSE06's electronic permittivity was 5% below the measured one in MnO, and 7 to 25% below PBEsol+U's in four oxides.", "The coefficients are the independent ones of one domain, in Voigt's notation, with x along a and y in the plane of a and b. e is for a held strain, and d for a free crystal. Both change sign in the inverted crystal.", "The remaining notes are on the crystal's structure and ground state.", "The ground state's two gaps alone don't show whether spin–orbit coupling has inverted the bands.", "With spin–orbit coupling a gap in r²SCAN is usually too narrow, unless the bands are inverted, so it needn't be nearer the real one than the gap without.", "The magnetic orders were compared without spin–orbit coupling, which is strong on Ru and Ir, and can change which is lowest.", "r²SCAN can choose the wrong magnetic order, or give one to a crystal that really has none."], "caution": "Some of these results are doubtful; see the notes after them.", "structure": {"cell": {"a": 5.259, "c": 5.211}, "sites": [["Sr", "1a", 0, 0, 0], ["Ru", "1d", "1/3", "2/3", 0.5], ["Ir", "1f", "2/3", "1/3", 0.5], ["O", "6l", 0.0018, 0.3832, 0.7017]], "relaxed_in": "r²SCAN", "starting_structure": "a calculated one from the Alexandria database"}, "values": {"largest_longitudinal_e_C_per_m2": 0.29, "largest_longitudinal_d_pC_per_N": 3.1, "largest_shear_d_pC_per_N": 6.3, "size_of_hydrostatic_d_pC_per_N": 0.0, "largest_longitudinal_g_mV_m_per_N": 18.9, "largest_thickness_coupling_k2_percent": 0.2, "largest_shear_thickness_coupling_k2_percent": 1.1, "largest_clamped_film_e31f_C_per_m2": 0.48, "largest_harvesting_figure_GPa": 1.4, "e_C_per_m2": {"e14": 0.1, "e22": -0.29}, "d_pC_per_N": {"d14": 0.4, "d22": -3.1}, "elastic_constants_GPa": {"C11": 225, "C12": 135, "C13": 60.8, "C33": 94.3, "C44": 38.0, "C15": -13.0}}, "ground_state": {"method": "r²SCAN", "program": "dft", "energy_above_hull_meV_per_atom": 14, "magnetic_order": "antiferromagnetic"}, "notes_on_the_results": {"notes": ["The longitudinal e is largest in size along the lattice's [1 −1 0], at −0.29 C/m². Of that, −0.23 comes from the electrons with the atoms held, and −0.06 from the atoms' shifts, to which the vibration at 214 cm⁻¹ (76% O and 15% Ru, by kinetic energy) gives −0.15.", "A plate's most nearly longitudinal thickness vibration has a coupling k² of up to 0.2%, with the plate's normal along the lattice's [1 −1 0]. Along it, the static permittivity with the cell held is 18.5, and the stiffness against stretching is 225 GPa. A shear thickness vibration's k² is up to 1.1%, with the normal along a. Its motion is along (x, y, z) = (0.00, 1.00, 0.00), with an e of 0.29 C/m² in size and a stiffness at zero field of 45.2 GPa. The static permittivity along that normal is 18.5.", "In a film that its substrate holds in the plane, the transverse coefficient e₃₁,f, which is the charge on its faces for a stretch in the plane, is up to 0.48 C/m² in size, with the film's normal along the lattice's [1 −1 0]. With that normal, e₃₁,f is +0.48 C/m² for a stretch along (x, y, z) = (0.49, 0.85, 0.20), against +0.06 for one across that. Of the +0.48, +0.31 comes from the electrons with the atoms held, and +0.17 from the atoms' shifts, to which the vibration at 214 cm⁻¹ (76% O and 15% Ru, by kinetic energy) gives +0.21. The harvesting figure e₃₁,f²/ε is up to 1.4 GPa, with the normal along the lattice's [1 −1 0], where the film's relative permittivity is 18.6.", "In size, the largest longitudinal d is 3.1 pC/N, along the lattice's [1 −1 0]. The largest voltage coefficient g of a plate with electrodes on its faces, which is d over the free crystal's permittivity, both along its normal, is 18.9 mV m/N, along the lattice's [1 −1 0]. The largest shear coefficient of any cut is 6.3 pC/N in size, with the field along a, and the shear in a plane that contains the field. The crystal isn't polar, so an equal pressure on all sides gives no polarisation.", "Spin–orbit coupling more than halves the gap in r²SCAN, so these values, which leave it out, may be far off.", "For comparison, the crystal was relaxed again and calculated wholly in PBEsol, with a U of 2.5 eV on Ir and 3.5 eV on Ru. Its volume there is 1.1% smaller. Its gap on the k-mesh is then 0.60 eV. That gives a largest longitudinal e of 0.22 C/m² and d of 2.4 pC/N. That relaxation, and any run in PBEsol with phonons or Berry phases, count in this record's times, but not in its values.", "The remaining notes are on the crystal's structure and ground state.", "Without a U, the gap in r²SCAN of a compound with moments on an open d shell can be several times too narrow."]}, "run_times": {"this_property": ["r²SCAN finite-difference Γ-point phonons with their ground state (18 atoms, 196 k-points, spin-polarised): 3.3 min on 16 vCPUs (AMD EPYC).", "r²SCAN single point with Berry-phase polarisation, 15 runs (18 atoms, spin-polarised): from 9 s to 53 s (both of those: 196 k-points) on 16 vCPUs, summing to 7.4 min.", "HSE06 single point (18 atoms, 48 k-points, spin-polarised): 53 s on 16 vCPUs (Intel Xeon).", "HSE06 DFPT permittivity and Born charges with their ground state (18 atoms, 48 k-points, further k-points of its own for the field's response, spin-polarised): 4.8 min on 32 vCPUs (Intel Xeon).", "PBEsol+U single point, 6 runs (18 atoms, spin-polarised): from 9 s (32 k-points, light settings) to 28 s (192 k-points) on 4 vCPUs (AMD EPYC), summing to 94 s.", "PBEsol+U search for the lowest filling of the orbitals, 2 runs (18 atoms, 12 k-points, spin-polarised, light settings): 6 to 12 s each on 4 vCPUs (AMD EPYC).", "PBEsol+U relaxation (18 atoms, 75 k-points, spin-polarised, 6 steps): 9 s on 16 vCPUs (AMD EPYC).", "PBEsol+U single point with band energies (18 atoms, 196 k-points, bands at 73 k-points, spin-polarised): 23 s on 16 vCPUs (AMD EPYC).", "PBEsol+U single point with band energies (18 atoms, 196 k-points, bands at 9 k-points, spin-polarised): 29 s on 4 vCPUs (AMD EPYC).", "PBEsol+U DFPT Γ-point phonons, permittivity and Born charges with their ground state (18 atoms, 196 k-points, further k-points of its own for the field's response, spin-polarised): 85 s on 16 vCPUs (AMD EPYC).", "PBEsol+U single point with Berry-phase polarisation, 5 runs (18 atoms, 405 k-points, spin-polarised): 13 to 65 s each on 16 vCPUs, summing to 2.8 min.", "Together these used 7.1 vCPU-hours."]}}